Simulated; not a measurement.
{"formula": "PaFe2B6", "space_group": "Immm", "property": "magnetic ground state among collinear orders", "method": {"name": "r²SCAN", "program": "dft", "known_error": "On metals of V to Ni other than oxides and halides in our tests, it told rightly whether a magnet has a net moment or is an antiferromagnet in 82 of 96, made strong magnets' net moments 14% too large on average, and gave moments to 13 of 22 that have no magnetic order. Its competing phases and elements may have used any of our builds. Put on one zero, their energies agreed within 0.13 meV per atom in nine of ten, but about one magnetic run in fifty ended in another state."}, "notes": ["The moments are spins alone, and a site's is that within a sphere whose radius is about 0.4 of its atom's shortest bond.", "The values with spin–orbit coupling rest on a further run, with no atom moved and the spins started along c. All the others leave it out.", "Moments that are too large can reverse the polarisation's sign, as they do in iron.", "Few compounds of Pa have been made, so a missing competing phase is likelier than usual.", "In our tests r²SCAN made most magnetic metals' net moments too large, a few by over half. A weak moment can be several times too large, and even a large one may not be real.", "DFT can miss strong correlation in the 5f bands of protactinium, so the real states at the Fermi level may be quite different."], "caution": "Some of these results are doubtful; see the notes after them.", "values": {"magnetic_order": "ferromagnetic", "kind_of_order_is_decided_in_this_method": true, "net_moment_μB_per_formula_unit": 2.85, "magnetisation_T": 0.42, "site_moments_μB": {"Pa": -0.12, "Fe": 1.48}, "spin_polarisation_at_fermi_level_percent": -9, "with_spin_orbit": {"sizes_of_spin_moments_μB": {"Fe": 1.5}, "net_spin_moment_μB_per_formula_unit": 2.93}, "without_it_on_the_same_k_points": {"sizes_of_spin_moments_μB": {"Fe": 1.49}, "net_spin_moment_μB_per_formula_unit": 2.88}, "list_of_orders": [{"order": "parallel spins", "energy_meV_per_magnetic_atom": 0}, {"order": "spins opposed in all of the Fe–Fe pairs at 2.56 Å, none at 3.07 Å, half at 3.84 Å and none at 5.71 Å", "energy_meV_per_magnetic_atom": 49}, {"order": "spins opposed in none of the Fe–Fe pairs at 2.56 Å, none at 3.07 Å, all at 3.84 Å and none at 5.71 Å", "energy_meV_per_magnetic_atom": 51}, {"order": "spins opposed in none of the Fe–Fe pairs at 2.56 Å, all at 3.07 Å, half at 3.84 Å and none at 5.71 Å", "energy_meV_per_magnetic_atom": 57}]}, "structure": {"cell": {"a": 3.066, "b": 6.303, "c": 8.276}, "sites": [["Pa", "2a", 0, 0, 0], ["Fe", "4j", 0.5, 0, 0.3453], ["B", "4h", 0, 0.1442, 0.5], ["B", "8l", 0, 0.2401, 0.3049]], "relaxed_in": "r²SCAN", "starting_structure": "a calculated one, made by putting other elements into a structure from the Materials Project or the Crystallography Open Database and relaxing it with the learned potential PET-OMat"}, "ground_state": {"method": "r²SCAN", "program": "dft", "energy_above_hull_meV_per_atom": 0}, "notes_on_the_results": {"notes": ["By their coarse meshes of k-points, the list's energies can be several meV off.", "The polarisation is averaged over about 0.1 eV, and is negative since it favours the minority spin.", "This is the lowest state found from 17 collinear starts. The list's distances and energies, per Fe, are from rougher runs with fewer k-points, on the structure relaxed from parallel spins. With the two compared states relaxed and with the full k-points, the best other state (spins opposed in none of the pairs at 2.56 Å, all at 3.07 Å, half at 3.84 Å and all at 5.71 Å) lies 17.0 meV per Fe higher. The list leaves out further states, from +58 up.", "The best other state, which lay at +59 meV per Fe in the rougher runs, has relaxed into a structure that differs from the ground state's by a strain of up to 2.3% and shifts of up to 0.02 Å. A start with parallel spins that is relaxed from there reaches no clearly lower form."]}}